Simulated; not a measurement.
{"formula": "Bi2Te3", "space_group": "R-3m", "property": "sound speeds, the Debye temperature, and rough estimates of the thermal conductivity", "method": {"name": "Christoffel's equation for sound, starting from the crystal as relaxed in optB88-vdW", "program": "VASP 6.6.1", "run_in": "optB88-vdW", "by_quantity": ["Debye temperature, longitudinal speed of sound, transverse speed of sound: optB88-vdW, from the elastic constants"], "in_general": "The elastic constants, from strained cells in the ground state's own method, give the speeds and the Debye temperature. Cahill's model gives the conductivity of a glass, and Slack's formula a rough one for the crystal, with no scattering calculated and the anharmonicity guessed from Poisson's ratio. In our test on 51 measured crystals, with r²SCAN's elastic constants, Slack's was typically off by a factor of 2.6, either way. The ground state's own program gives the stresses. Our own scripts fit the elastic constants to them, and apply the published formulas."}, "structure": {"cell": {"a": 4.449, "c": 31.474}, "sites": [["Bi", "6c", 0, 0, 0.3988], ["Te", "3a", 0, 0, 0], ["Te", "6c", 0, 0, 0.213]], "relaxed_in": "optB88-vdW", "starting_structure": "a measured one from the Crystallography Open Database"}, "values": {"longitudinal_sound_speed_of_a_polycrystal_in_km/s": 2.59, "shear_sound_speed_of_a_polycrystal_in_km/s": 1.51, "Debye_mean_of_the_sound_speeds_in_km/s": 1.61, "highest_sound_speed_in_any_direction_in_km/s": 3.14, "lowest_sound_speed_in_any_direction_in_km/s": 1.18, "acoustic_impedance_of_a_polycrystal_in_MRayl": 19.2, "Debye_temperature_from_the_elastic_constants_in_K": 145, "least_lattice_thermal_conductivity_at_300_K_by_Cahill's_model_in_W/(m_K)": 0.28, "lattice_thermal_conductivity_at_300_K_by_Slack's_formula_in_W/(m_K)": 2.7}, "notes_on_the_results": {"notes": ["Sound, from the elastic constants by VASP's optB88-vdW: in a polycrystal 2.59 km/s lengthwise and 1.51 in shear, from a bulk modulus of 27.2 GPa, a shear modulus of 16.8 GPa and a density of 7.39 g/cm³. Its acoustic impedance is 19.2 MRayl.", "The three waves' speeds in km/s are 2.92, 2.07 and 1.21 along a; 2.00, 1.61 and 1.61 along c. Over all directions they range from 1.18 to 3.14.", "Debye temperature: 145 K, from a mean speed of 1.61 km/s, which is over the single crystal's directions and weights the slowest waves most.", "Cahill's model gives 0.28 W/(m K) at 300 K for the conductivity that its lattice would have as a glass, which is roughly the least that it could have.", "Slack's formula gives 2.7 W/(m K) at 300 K, for 5 atoms in the primitive cell and a Grüneisen parameter of 1.47, which is only guessed from Poisson's ratio, 0.24. No scattering of phonons was calculated."]}, "run_times": {"this_calculation": ["The learned potential PET-OMat, finite-difference Hessian to precondition DFT's relaxation, 5 runs (5 atoms): 8 to 10 s each on 4 vCPUs (AMD EPYC), summing to 44 s.", "VASP, optB88-vdW relaxation in a fixed cell for the elastic constants, 5 runs (5 atoms, 15×15×15 k-mesh, 3 steps): 10 to 48 min each on 16 vCPUs, summing to 2.3 h.", "VASP, optB88-vdW single point for the elastic constants (5 atoms, 15×15×15 k-mesh): 2.6 min on 16 vCPUs (AMD EPYC).", "Together these used 38 vCPU-hours."]}}